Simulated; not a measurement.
{"formula": "Sn(BF4)2", "space_group": "C2/m", "property": "Seebeck coefficient against doping and temperature", "of": {"carriers": "electrons"}, "method": {"name": "Boltzmann equation at a constant relaxation time, on HSE06's bands with spin–orbit coupling, as our own script fitted them to its levels and r²SCAN's", "program": "The DFT code and BoltzTraP2 26.3.1", "known_error": "In our only tests with gaps over 1 eV in r²SCAN, on three oxides and TiCoSb, whose gaps reach 2.2 eV, it fell short of all 14 measured coefficients, typically by a third."}, "notes": ["BoltzTraP2 interpolated the bands from 243 k-points that symmetry leaves distinct, and misses further points near the edges by about 1 meV.", "Each mass is that of one parabolic band with as many electrons and the same conductivity or Seebeck coefficient.", "The values without an axis are for grains of all orientations side by side. In so low a symmetry the axes are the conductivity's principal ones, which are found anew at each doping and temperature.", "While one sign of carrier conducts, the coefficient depends on how the relaxation time changes with energy, and not on its length. The second set of values has scattering in proportion to the density of states, which in doped crystals missed measurements by more, nearly always falling short, and sometimes had the wrong sign.", "The highest power factor is sought among the dopings of 10¹⁷ to 10²¹ per cm³ that give the coefficient the carriers' own sign, and leave the Fermi level within 0.5 eV of the gap.", "Doping only moves the Fermi level in the static crystal's bands, which is crude at 10²¹ per cm³. Phonon drag and polarons are left out, and whether the crystal can be so doped or so heated isn't calculated.", "The remaining notes are on the crystal's structure and ground state.", "The gap of a halide in r²SCAN+rVV10 is typically 25 to 35% too narrow, by our tests."], "structure": {"cell": {"a": 9.381, "b": 4.92, "c": 6.024, "beta": 113.25}, "sites": [["Sn", "2a", 0, 0, 0], ["B", "4i", 0.2057, 0, 0.6922], ["F", "4i", 0.1634, 0, 0.4424], ["F", "4i", 0.3686, 0, 0.8103], ["F", "8j", 0.1459, 0.2293, 0.7634]], "relaxed_in": "r²SCAN+rVV10", "starting_structure": "a calculated one from the Alexandria database"}, "values": {"net_doping_per_cm3": [1e+18, 1e+19, 1e+20, 1e+21], "seebeck_coefficient_microvolt_per_K": {"300 K": [-531, -335, -153, -42], "600 K": [-625, -427, -235, -83], "900 K": [-682, -484, -289, -117]}, "seebeck_coefficient_with_scattering_by_density_of_states_microvolt_per_K": {"300 K": [-476, -281, -108, -5], "600 K": [-564, -367, -176, -20], "900 K": [-618, -420, -224, -47]}, "seebeck_coefficient_by_axis_microvolt_per_K": {"best conducting": {"300 K": [-530, -333, -151, -45], "600 K": [-630, -432, -240, -91], "900 K": [-690, -492, -297, -127]}, "second": {"300 K": [-533, -336, -155, -37], "600 K": [-619, -422, -229, -73], "900 K": [-673, -475, -280, -105]}, "third": {"300 K": [-531, -335, -154, -42], "600 K": [-626, -428, -236, -84], "900 K": [-684, -485, -290, -117]}}, "conductivity_over_relaxation_time_1e18_per_ohm_m_s": {"300 K": [0.02, 0.2, 1.9, 14], "600 K": [0.017, 0.17, 1.7, 12], "900 K": [0.014, 0.14, 1.3, 10]}, "conductivity_over_relaxation_time_by_axis_1e18_per_ohm_m_s": {"best conducting": {"300 K": [0.023, 0.23, 2.2, 17], "600 K": [0.02, 0.19, 1.9, 15], "900 K": [0.016, 0.16, 1.5, 12]}, "second": {"300 K": [0.022, 0.22, 2.1, 15], "600 K": [0.019, 0.19, 1.9, 13], "900 K": [0.015, 0.15, 1.4, 10]}, "third": {"300 K": [0.015, 0.15, 1.5, 11], "600 K": [0.013, 0.13, 1.3, 9.5], "900 K": [0.011, 0.11, 1.0, 7.7]}}, "fermi_level_above_the_conduction_band_bottom_eV": {"300 K": [-0.1, -0.03, 0.04, 0.22], "600 K": [-0.25, -0.13, 0.0, 0.2], "900 K": [-0.44, -0.26, -0.07, 0.16]}, "conductivity_mass_in_electron_masses": {"300 K": [1.4, 1.4, 1.5, 2.0], "600 K": [1.6, 1.6, 1.7, 2.3], "900 K": [2.0, 2.0, 2.1, 2.8]}, "seebeck_mass_in_electron_masses": {"300 K": [1.3, 1.3, 1.4, 1.4], "600 K": [1.4, 1.4, 1.4, 1.4], "900 K": [1.4, 1.4, 1.4, 1.5]}, "highest_power_factor_over_relaxation_time_1e10_W_per_m_K2_s": {"300 K": 4.5, "600 K": 11, "900 K": 16}, "doping_at_that_power_factor_per_cm3": {"300 K": 1e+20, "600 K": 3e+20, "900 K": 5e+20}, "seebeck_coefficient_at_that_power_factor_microvolt_per_K": {"300 K": -138, "600 K": -153, "900 K": -169}, "gap_of_these_bands_eV": 6.26}, "ground_state": {"method": "r²SCAN+rVV10", "program": "dft", "energy_above_hull_meV_per_atom": 0, "magnetic_order": "none"}, "notes_on_the_results": {"notes": ["The bands are r²SCAN's, corrected by a fit to HSE06's own levels at 60 k-points. Near the edges the fit misses a point that is left out of it by about 2 meV, on average.", "The bands have a gap of 6.26 eV, against a gap of 5.30 eV in r²SCAN with spin–orbit coupling.", "Within 0.3 eV of their bottom, the conduction bands have minima at the zone-boundary point k = (1, 0, 0) (one valley). Here k is in the reciprocal axes of the conventional cell. Valleys with a barrier of under 15 meV between them count as one."]}, "run_times": {"this_property": ["r²SCAN single point, 2 runs (11 atoms): 5 s (72 k-points) and 14 s (360 k-points) on 4 vCPUs (AMD EPYC).", "r²SCAN single point with band energies (11 atoms, 72 k-points, bands at 155 k-points): 7 s on 16 vCPUs (AMD EPYC).", "r²SCAN single point with band energies, 2 runs (11 atoms, 72 k-points): 6 s (bands at 27 k-points) and 7 s (bands at 15 k-points) on 4 vCPUs (AMD EPYC).", "r²SCAN+SOC single point with band energies, 3 runs (11 atoms, 72 k-points): from 7 s (bands at 13 k-points) to 48 s (bands at 177 k-points) on 16 vCPUs (AMD EPYC), summing to 71 s.", "Gaussian-process model of a hybrid's correction to the bands, 3 runs: 1 s each on 4 vCPUs (AMD EPYC), summing to 3 s.", "HSE06+SOC single point with band energies, 2 runs (11 atoms, 36 k-points, light settings): 37 s (bands at 20 k-points) and 64 s (bands at 27 k-points) on 16 vCPUs (AMD EPYC).", "BoltzTraP2, band interpolation and Boltzmann transport (11 atoms, 3 bands, 243 irreducible k-points): 4 s on 4 vCPUs (Intel Xeon).", "BoltzTraP2, band interpolation and search for valleys (11 atoms, 3 bands, 243 irreducible k-points): 2 s on 4 vCPUs (Intel Xeon).", "Together these used 50 vCPU-minutes."]}}